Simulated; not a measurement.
{"formula": "Sr3Mg2In", "space_group": "P-3m1", "property": "relaxed structure and formation energy", "method": {"name": "r²SCAN", "program": "dft", "known_error": "On alloys and other crystals with few anions or none in our tests, it missed measured formation enthalpies by 0.05 eV per atom and volumes by 1.5% on average. Its competing phases and elements may have used any of our builds. Put on one zero, their energies agreed within 0.13 meV per atom in nine of ten, but about one magnetic run in fifty ended in another state."}, "notes": ["A learned potential took the relaxation's first steps, and DFT finished it. No distortion of lower symmetry was looked for, except any that an order of spins or orbitals brings, so the crystal may be unstable against one.", "The hull is built from a list of measured and predicted phases of these elements, in the same method. Most of those were relaxed by a learned potential and then loosely by DFT, which in a few left the potential's cell as it was.", "The states at the Fermi level are averaged over about 0.1 eV.", "A label such as Sr1 counts that element's sites, in the structure's order.", "The formation energy is relative to fcc Sr (ferromagnetic in r²SCAN, unlike the real metal; the moments lower that metal by about 8 meV per Sr atom), hcp Mg and tetragonal In.", "Our list of phases has no other structure of this formula, so none was compared."], "values": {"formation_energy_eV_per_atom": -0.229, "energy_above_hull_meV_per_atom": 46, "cohesive_energy_eV_per_atom": 2.1, "band_gap_eV": 0.0, "states_at_fermi_level_per_eV_per_atom": 0.65, "unenhanced_sommerfeld_coefficient_mJ_per_K2_per_mol_of_atoms": 1.54, "density_g_per_cm3": 3.35, "volume_Å3_per_atom": 35.27, "magnetic_order": "none", "dimensions_of_bonding": 3, "is_polar": false, "nearest_neighbours_Å": {"Sr–Mg": 3.5, "Sr–In": 3.51}, "neighbours": {"Sr1": "5 Mg (1 at 3.50, 3 at 3.62 and 1 at 3.67 Å), 3 In at 3.55 Å and 6 Sr (3 at 4.09 and 3 at 4.13 Å)", "Sr2": "4 In at 3.57 Å, 4 Mg (3 at 3.57 and 1 at 3.63 Å) and 6 Sr (3 at 4.09 and 3 at 4.12 Å)", "Sr3": "1 In at 3.51 Å, 7 Mg (3 at 3.54, 3 at 3.60 and 1 at 3.64 Å) and 6 Sr (3 at 4.13 and 3 at 4.23 Å)", "Mg1": "8 Sr (2 at 3.50 and 6 at 3.57 Å) [cube]", "Mg2": "8 Sr (6 at 3.60 and 2 at 3.67 Å)", "Mg3": "8 Sr at 3.54 to 3.64 Å", "In": "8 Sr (1 at 3.51, 3 at 3.55 and 4 at 3.57 Å) [cube]"}, "lowest_mixture_of_other_formulas": [{"formula": "SrMg2", "space_group": "P6_3/mmc", "share_of_atoms": 0.37, "formation_energy_eV_per_atom": -0.111, "structure_is_from": "the Materials Project"}, {"formula": "Sr2MgIn", "space_group": "Cmcm", "share_of_atoms": 0.348, "formation_energy_eV_per_atom": -0.357, "structure_is_by_analogy": true}, {"formula": "Sr28In11", "space_group": "Imm2", "share_of_atoms": 0.283, "formation_energy_eV_per_atom": -0.388, "structure_is_from": "the Materials Project"}], "energy_above_that_mixture_meV_per_atom": 46}, "structure": {"cell": {"a": 5.836, "c": 14.35}, "sites": [["Sr", "2c", 0, 0, 0.2441], ["Sr", "2d", "1/3", "2/3", 0.0829], ["Sr", "2d", "1/3", "2/3", 0.5893], ["Mg", "1a", 0, 0, 0], ["Mg", "1b", 0, 0, 0.5], ["Mg", "2d", "1/3", "2/3", 0.3356], ["In", "2d", "1/3", "2/3", 0.8341]], "relaxed_in": "r²SCAN", "before_relaxation": {"source": "a calculated one from the Alexandria database", "space_group": "P-3m1", "cell": {"a": 5.841, "c": 14.357}, "sites": [["Sr", "2c", 0, 0, 0.2449], ["Sr", "2d", "1/3", "2/3", 0.083], ["Sr", "2d", "1/3", "2/3", 0.5883], ["Mg", "1a", 0, 0, 0], ["Mg", "1b", 0, 0, 0.5], ["Mg", "2d", "1/3", "2/3", 0.3342], ["In", "2d", "1/3", "2/3", 0.8334]]}}, "notes_on_the_results": {"notes": ["The relaxed crystal is itself among the listed phases, one from Alexandria.", "No moments survive from a start with parallel spins. The first, coarse run had moments, which died in the relaxation."]}, "run_times": {"relaxation_and_ground_state": ["The learned potential PET-MAD, first guess at the structure, which DFT may not use (12 atoms): 11 s on 4 vCPUs (Intel Xeon).", "r²SCAN single point, 3 runs (12 atoms): from 10 s (72 k-points, light settings) to 20 s (36 k-points, spin-polarised) on 4 vCPUs (AMD EPYC), summing to 43 s.", "r²SCAN relaxation, 3 runs (12 atoms): from 11 s (243 k-points, 4 steps) to 30 s (144 k-points, spin-polarised, 5 steps) on 16 vCPUs (AMD EPYC), summing to 66 s.", "r²SCAN single point with band energies (12 atoms, 144 k-points, bands at 99 k-points): 16 s on 16 vCPUs (AMD EPYC).", "Together these used 25 vCPU-minutes."]}}